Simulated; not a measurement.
{"formula": "Zn3BeS4", "space_group": "I-42m", "property": "point defect", "of": {"defect": "S on Zn's site", "site": ["Zn", "4d", 0, 0.5, 0.25]}, "method": {"name": "r²SCAN supercell at one k-point, searched from several starting structures in PBEsol, corrected for its size, and set against HSE06's band edges", "program": "VASP 6.6.1, with our DFT code for the band edges and the permittivity, and pydefect 0.10.1 for the correction", "known_error": "This sort of defect wasn't checked systematically, but donors' levels deeper than 0.1 eV were 0.4 eV from measured ones on average, and anion vacancies' 0.6 eV; formation energies were 0.5 eV off for Schottky and Frenkel pairs, nearly all in halides, and a like calculation of neutral oxygen vacancies was 0.8 eV off."}, "notes": ["The remaining notes are on the crystal's structure and ground state.", "The gap in r²SCAN is typically 20 to 30% too narrow, by our tests."], "caution": "Some of these results are doubtful; see the notes after them.", "values": {"host_band_gap_eV": 4.0, "stable_charges": [2, 1, 0, -1, -2], "transition_levels": [{"charges": "+2/+1", "above_valence_band_eV": 0.13, "below_conduction_band_eV": 3.87}, {"charges": "+1/0", "above_valence_band_eV": 0.89, "below_conduction_band_eV": 3.11}, {"charges": "0/-1", "above_valence_band_eV": 2.16, "below_conduction_band_eV": 1.84}, {"charges": "-1/-2", "above_valence_band_eV": 2.3, "below_conduction_band_eV": 1.7}], "formation_energy_with_fermi_level_at_valence_band_top_eV": {"+3": 1.79, "+2": 1.48, "+1": 1.6, "0": 2.49, "-1": 4.65, "-2": 6.95}, "formation_energy_with_fermi_level_in_mid_gap_eV": 2.49, "growth_for_these_energies": {"favours_the_defect": "most", "chemical_potentials_from_elements_at_0_K_eV": {"S": 0.0, "Zn": -1.96}, "in_equilibrium_with": ["the phases into which the crystal would decompose, in its place", "elemental S", "solid BeS from the Materials Project"]}, "opposite_growth": {"chemical_potentials_from_elements_at_0_K_eV": {"S": -1.96, "Zn": 0.0}, "in_equilibrium_with": ["the phases into which the crystal would decompose, in its place", "elemental Zn", "solid BeS from the Materials Project"], "adds_to_formation_energy_eV": 3.93}, "unpaired_electrons": {"+2": 0, "+1": 1, "0": 0, "-1": 1, "-2": 0}, "capture_of_a_carrier": {"charge_before": -1, "captures": "hole", "zero_phonon_line_eV": 2.16, "relaxation_energy_eV": 0.99, "mean_phonon_energy_meV": 23, "huang_rhys_factor": 42.3, "classical_barrier_to_nonradiative_capture_eV": 0.35, "emission_peak_if_radiative_eV": 1.17, "emission_width_at_300_K_eV": 0.55}}, "structure": {"cell": {"a": 5.262, "c": 10.485}, "sites": [["Zn", "2a", 0, 0, 0], ["Zn", "4d", 0, 0.5, 0.25], ["Be", "2b", 0, 0, 0.5], ["S", "8i", 0.2329, 0.2329, 0.382]], "relaxed_in": "r²SCAN", "starting_structure": "a calculated one from the Alexandria database"}, "ground_state": {"method": "r²SCAN", "program": "our DFT code", "energy_above_hull_meV_per_atom": 12, "magnetic_order": "none"}, "notes_on_the_results": {"notes": ["Charges from +4 to −2 were calculated, in a supercell of 48 atoms whose images lie 9.8 Å apart. There, at one mean-value k-point, away from Γ, VASP relaxed 23 defect structures with PBEsol, and then, with r²SCAN, the best at each charge that the defect held. A relaxation stops, often at its first step in the second functional, once it is predicted to gain under 4 meV more in the first or 8 meV in the second, and that gain is counted. One that runs out of steps may have up to 50 meV left. The size correction (after Kumagai and Oba) uses a static permittivity of 8.2 to 8.3 by axis. Of two sites it is on the one that is lowest at a charge of +4, by 0.02 eV in PBEsol. Its other charges were started only there, and on another site its levels may differ.", "Aligned by the mean electrostatic potential, HSE06's valence-band top lies 0.46 eV below r²SCAN's, and its conduction-band bottom 0.16 eV above r²SCAN's, whose gap is 3.38 eV with the supercell's settings. Unless it is said below, a deep level stays put while those edges move, so its depth changes by that edge's shift.", "At a charge of +2, it has 4 S at 2.22 to 2.61 Å, where Zn had 4 S at 2.32 Å. At a charge of +1, with one unpaired electron and 84% of the atoms' spin on three S, it has 2 S at 2.14 Å, where Zn had 4 S at 2.32 Å (of which 2 S are now 2.74 to 2.86 Å away), and lies 0.4 Å off the site. At a charge of 0, it has 3 S at 2.23 to 2.48 Å, where Zn had 4 S at 2.32 Å (of which 1 S is now 3.18 Å away), and lies 0.8 Å off the site. At a charge of −1, with one unpaired electron and 53% of the atoms' spin on one S, it has 2 S at 2.12 to 2.56 Å, where Zn had 4 S at 2.32 Å (of which 2 S are now 2.82 to 3.24 Å away), and lies 1.1 Å off the site. At a charge of −2, it has 1 S at 2.10 Å and 2 Zn at 2.35 to 2.40 Å, where Zn had 4 S at 2.32 Å (of which 3 S are now 2.84 to 3.42 Å away), and lies 1.6 Å off the site, and one S atom has moved 1.1 Å away from the defect's site.", "These energies put the crystal 12 meV per atom above its competing phases of other formulas, which is within the functional's error, so it is taken as level with them, which narrows the chemical potentials' range or fixes them.", "At a charge of −1 the defect can capture a hole from the valence-band top, which frees 2.16 eV. The atoms then move, by 9.0 amu^½ Å in mass-weighted distance, and give 0.99 eV to phonons, so the emission peaks at 1.17 eV. Of that relaxation, 0.13 eV is the correction for the cell's size, mostly for the ions' polarisation beyond it. The motion and its forces are only those within the cell. By the forces that set off that motion, the phonons' mean energy is 23 meV, and so the Huang–Rhys factor is 42. That makes the band 0.36 eV wide at half its height in the cold, and 0.55 eV at 300 K. The two states' parabolas cross 0.35 eV up, which is the classical barrier to capture without light. Any error in HSE06's gap passes into these energies. Stiff modes rule the phonons' mean energy, so the Huang–Rhys factor is a lower bound. In our tests in GaN, this method's emission peaks were 0.15 to 0.9 eV too low.", "That near the valence-band top, and at so high a charge, (+2/+1) may not lie in the gap at all, given the error of the correction for the cell's size.", "With the Fermi level less than 0.52 eV below the conduction-band bottom its energy is below zero, so it would form until it had pushed the Fermi level back.", "At a charge of +3, where it isn't stable, the last carriers may be the band's own, which only so small a cell holds near the defect. The size correction reaches 2.3 eV, so the energy at a charge of +3 is less sure. The level (+2/+1) lies inside r²SCAN's own valence band, and would leave the gap if it moved with that edge to HSE06's. The charge −1 is stable by only 0.07 eV, which is within this method's error, so it may not be stable at all. Only the nearest neighbours are listed, so longer bonds may be left out. HSE06 often makes so wide a gap too narrow, by a few tenths of an eV or, in the widest, by over 2 eV, so levels may lie further from one edge or both than is given, and one just inside the true gap may be missed. The edges' error also passes into the formation energies of charged states, and of those with a shallow or localised carrier."]}, "run_times": {"this_property": ["Our DFT code, r²SCAN single point (8 atoms, 75 k-points): 5 s on 4 vCPUs (AMD EPYC).", "Our DFT code, HSE06 single point with band energies (8 atoms, 32 k-points, bands at 1 k-point): 16 s on 16 vCPUs (AMD EPYC).", "Our DFT code, r²SCAN single point with band energies (8 atoms, 147 k-points, bands at 4 k-points): 6 s on 4 vCPUs (AMD EPYC).", "Our DFT code, r²SCAN DFPT Γ-point phonons, permittivity and Born charges with their ground state (8 atoms, 75 k-points, further k-points of its own for the field's response): 39 s on 4 vCPUs (AMD EPYC).", "pydefect, finite-size charge corrections, 24 runs: 1 to 3 s each on 4 vCPUs (AMD EPYC), summing to 60 s.", "Its runs, timed or not, include those on the perfect crystal, and any on an element, but not those behind its hull of competing phases."]}}